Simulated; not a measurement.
{"formula": "Ta3MoSeS7", "space_group": "R3m", "property": "magnetic moments under pressure", "method": {"name": "r²SCAN+rVV10, from cells of slightly less and more volume with the shape and atoms relaxed, at 0 K", "program": "dft", "known_error": "In our tests of r²SCAN on three strongly magnetic metals, the net moment's fall with pressure was within 12% of the measured one in two of them, but three times too small in YFe₂, and in 29 crystals whose d ln m/d ln V was 1 or more, another meta-GGA found no magnetic order in half, and typically differed by a factor of two in the rest."}, "notes": ["Its molecules, chains or layers are only weakly bound to one another, so the modulus, and any slope per GPa, is rough.", "The values leave out spin–orbit coupling."], "caution": "The crystal's structure or ground state is in some doubt; see the notes after the results.", "values": {"log_moment_slope_with_log_volume": 1.69, "hydrostatic_bulk_modulus_GPa": 38.7}, "structure": {"cell": {"a": 3.307, "c": 74.14}, "sites": [["Ta", "3a", 0, 0, 0], ["Ta", "3a", 0, 0, 0.2502], ["Ta", "3a", 0, 0, 0.5005], ["Mo", "3a", 0, 0, 0.7482], ["Se", "3a", 0, 0, 0.4373], ["S", "3a", 0, 0, 0.146], ["S", "3a", 0, 0, 0.1881], ["S", "3a", 0, 0, 0.3947], ["S", "3a", 0, 0, 0.6456], ["S", "3a", 0, 0, 0.6877], ["S", "3a", 0, 0, 0.8958], ["S", "3a", 0, 0, 0.9379]], "relaxed_in": "r²SCAN+rVV10", "starting_structure": "a calculated one, made by putting other elements into a structure from the Materials Project or the Crystallography Open Database and relaxing it with the learned potential PET-OMat"}, "ground_state": {"method": "r²SCAN+rVV10", "program": "dft", "energy_above_hull_meV_per_atom": 6, "magnetic_order": "ferromagnetic", "kind_of_order_is_decided_in_this_method": false}, "notes_on_the_results": {"notes": ["With 2% less and more volume (steps of 0.02 in ln V), and the shape and atoms relaxed, in the same magnetic order, the pressure changes by +0.87 and −0.68 GPa, which is a bulk modulus of 38.7 GPa. Each 1% of volume changes a by 0.11% and c by 0.78%.", "The integral of the spin density's size, which is 0.18 μB per atom, changes by −3.74% when squeezed and by +3.00% when stretched, so d ln m/d ln V is 1.69. The net moment changes by −0.072 and +0.057 μB per formula unit.", "The remaining notes are on the crystal's structure and ground state.", "The crystal's relaxation moved far from the starting structure.", "The magnetic order is undecided, since the lowest states are too close to rank with confidence. DFT often gives a metal weak moments that the real one lacks, so this one's may not be real."]}, "run_times": {"this_property": ["r²SCAN+rVV10 relaxation in a fixed cell, 5 runs (12 atoms, 484 k-points, spin-polarised): from 32 s (1 step) to 79 s (5 steps) on 16 vCPUs (AMD EPYC), summing to 4.5 min."]}}